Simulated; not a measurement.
{"formula": "CoPt2", "space_group": "Pnma", "property": "magnetocrystalline anisotropy and orbital moments", "method": {"name": "r²SCAN with spin–orbit coupling, by second variation with a local stand-in for r²SCAN's exchange–correlation kernel in the spins' response", "program": "dft", "known_error": "On 20 ferromagnetic metals in our tests, given their measured structures and orders, it had the measured easy direction for 15 and the anisotropy constant within a factor of two for 10, but another order can reverse its sign."}, "notes": ["Orbital moments are means over a site's atoms, within atomic spheres, in second variation, and positive where parallel to the atom's spin.", "The anisotropy field is 2K/M, the magnetic hardness is √(K/μ₀M²), and the bound on the energy product is for a coercivity as large as that field.", "With so heavy an element, second variation can be a third off a self-consistent result.", "The finest k-mesh has 6,912 points, with 100 empty bands and a smearing of 0.1 eV.", "The anisotropy is for 0 K, and includes the dipolar energy. We haven't tested the orbital moments against measurements.", "An element's sites are numbered as they come in the structure.", "The remaining notes are on the crystal's structure and ground state.", "r²SCAN puts the magnetic metals Cr, Fe and Co too low in energy beside many of their compounds, so one that has been made can seem unstable, most of all where that element is among its competing phases.", "r²SCAN can give a metal moments that are too large, or that the real one lacks, and can choose the wrong order."], "caution": "Some of these results are doubtful; see the notes after them.", "values": {"anisotropy_constant_MJ_per_m3": 0.78, "anisotropy_energy_meV_per_magnetic_atom": 0.21, "easy_axis": "c", "hard_axis": "b", "direction_is_clear_of_the_k_point_error": true, "anisotropy_field_T": 2.5, "magnetic_hardness_parameter": 1.27, "bound_on_the_energy_product_kJ_per_m3": 122, "spin_magnetisation_T": 0.78, "orbital_moments_μB": {"spins along c": {"Co": 0.068, "Pt1": 0.067, "Pt2": 0.068}, "spins along a": {"Co": 0.056, "Pt1": 0.082, "Pt2": 0.05}}}, "structure": {"cell": {"a": 5.422, "b": 3.821, "c": 8.157}, "sites": [["Co", "4c", 0.118, 0.25, 0.0781], ["Pt", "4c", 0.121, 0.25, 0.7571], ["Pt", "4c", 0.1294, 0.25, 0.4189]], "relaxed_in": "r²SCAN", "starting_structure": "a calculated one from the Open Quantum Materials Database"}, "ground_state": {"method": "r²SCAN", "program": "dft", "energy_above_hull_meV_per_atom": 27, "magnetic_order": "ferromagnetic"}, "notes_on_the_results": {"notes": ["Spin–orbit coupling is added to the collinear state by second variation. In r²SCAN the spin moments within atomic spheres are Co 2.27, Pt1 0.36, Pt2 0.35 μB. The magnetic atoms are taken to be those of Co.", "The easiest direction is c. Spins along a cost 0.207 meV per magnetic atom more, and along b, the hardest, 0.735. The barrier between the first two is K = 0.78 MJ/m³, to within about 0.25 from the k-points and their smearing.", "In meV per magnetic atom, the energy along a less that along c is made of +0.205 from spin–orbit coupling in second variation and +0.002 from the dipolar fields of every atom's moment (without a sample's shape). Half the change in each element's spin–orbit energy is Co +0.351, Pt −0.365. That splits what two elements cause together equally between them, and would add up to the first part if second order were exact. Here the shares add up to −0.013, which is far from it, so they are at best a rough guide to which element causes the anisotropy.", "The remaining notes are on the crystal's structure and ground state.", "The crystal lies 27 meV per atom above another structure of this formula, one from Alexandria in space group I4/mmm."]}, "run_times": {"this_property": ["r²SCAN single point with force-theorem magnetic anisotropy, 3 runs (12 atoms, 256 k-points, spin-polarised): from 61 s to 11 min (6,912-point k-mesh for the non-self-consistent bands) on 16 vCPUs, summing to 15 min.", "pymatgen, Ewald sums of magnetic dipoles: 2 s on 4 vCPUs (Intel Xeon).", "Together these used 4.0 vCPU-hours."]}}